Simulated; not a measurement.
{"step": "Hf(NH2)F3* → Hf(NH)F3* + H*", "face": "HfN(100)", "about": "Part of a network of reactions for the thermal atomic layer deposition of HfN on itself. The slab was cut from the crystal at rev-vdW-DF2's lattice (a = 4.529 Å), and is 6.9 Å thick, with its lowest 50% of atoms held and Hf and N outermost. In rev-vdW-DF2 it had the lowest surface energy of 6 endings with the film's own formula, of 6 low-index faces that aren't polar, each in its smallest cell. In rev-vdW-DF2's tests of this slab with Cl, CO and an adatom, a finer k-mesh than the energies' moved an energy of adsorption by up to 0.02 eV (1.1%), a wider cell (where the site was the same) by 0.01 eV (0.6%), and more held layers by 0.07 eV (3.0%), where the percentages are of those energies' mean size. Its low work function can bring the program's warning of density in the vacuum, but 7.5 Å more vacuum moved the energies of NH₃, NH₂ and Br by at most 0.001 eV (0.1% of their binding). Vibrations are taken on a rigid slab, so by the reduced mass the stretch of a bond to one of its N, other than H's, can be a quarter or more too low.", "method": "Plane-wave PAW DFT in our DFT code. rev-vdW-DF2 made the structures and vibrations, from starts that learned potentials proposed, and r²SCAN+rVV10, optB88-vdW and RPBE are single points on those structures. optB88-vdW is close kin to rev-vdW-DF2, so their agreement shows little, and RPBE has no dispersion, so it binds large fragments too weakly. A star marks what is adsorbed. Each fragment is alone in its cell on a clean face, where a film that grows is crowded and rough. Energies are electronic, with no zero-point energy unless they say so. The slab is Hf40N40, with its lowest 40 atoms held, in a cell of 1.03 nm² by 25 Å, with a dipole correction. Its k-mesh is 2×2 shifted for structures and 3×3 for energies, which are extrapolated from a Gaussian smearing of 0.2 eV. Each energy had a search for lower electronic states. rev-vdW-DF2's also tested for a magnet, and the other methods have spin only where it found one. Wavenumbers are with the slab held still, so by the reduced mass the stretch of a bond to one of its atoms is too low, by up to about half where that atom is much the lighter. Reactants and products are each at their lowest found, and apart, from runs that aren't among those timed here. Atoms count as bonded within 1.22 times the sum of their covalent radii plus 0.1 Å, and hollows of different stacking aren't told apart.", "search": "The learned potential PET-MAD began 18 scans and 40 guesses with the bonds half made, and refined the lowest, which it also tried at 24 other places. Another learned potential climbed from 32 copies of the lowest tops. DFT tried 3 of the lowest paths, and a lower one may exist. Moves between sites and conformers are taken to be faster than the step. One calculator jumped between all these structures, which is the likely cause of any warning on its trajectory's energy.", "known_errors": ["Against 15 barriers of small molecules on Ru, Rh, Ir and NiAl, derived from measurements (three are those of functionals that match molecular beams, one of them RPBE), the mean absolute error was 0.41 eV (46% of the mean size) in rev-vdW-DF2, 0.50 (55%) in r²SCAN+rVV10, 0.35 (39%) in optB88-vdW and 0.16 (18%) in RPBE. On average rev-vdW-DF2 put the 7 from the gas 0.56 eV (77%) too low, the 5 splittings on the surface 0.29 eV (31%) too low and the 3 recombinations 0.28 eV (22%) too high. In rev-vdW-DF2, 29 differences between them of over 0.2 eV (0.87 on average) were 58% off, and 86% had the right sign. So rev-vdW-DF2 missed our pass mark (0.2 eV and 25%, with differences under 50% off and 85% right in sign). RPBE met it. Trends between faces are barely tested. No measured case had a halogen, a precursor or a large ligand, or was on Mo or a silicide.", "In all 26 whole reactions that were checked against tabulated enthalpies (of metal halides, carbonyls and RuO₄), all four methods put the way from the gaseous precursor to the film too far uphill, by a mean 1.6 to 1.9 eV a molecule (47% to 57% of the mean size). Their spread doesn't show this error, and how it's shared among the steps is unknown.", "A random 162 steps were searched again on PET-MAD alone, about three times as hard and from another seed. In rev-vdW-DF2 its top was over 0.1 eV lower (about 14% of a typical barrier) in 24, and that much higher in 11. Only 10 of the lower ones were converged saddles that lead to the products, and those were at most 0.5 eV lower.", "As a test of the program alone, VASP made r²SCAN+rVV10 single points on the same structures for 1099 steps of smaller fragments without spin. Its barriers differed from our DFT code's by a mean 0.004 eV (0.6% of their mean size), and by at most 0.03."], "outcome": "The top is a saddle that was converged on DFT's forces, with a negative curvature along its mode. DFT relaxations from its two sides gave the structures before and after it. Those could stop at 0.05 eV/Å, so either may be a shelf and no true minimum.", "top_above_the_reactants_eV": {"rev-vdW-DF2": 1.03, "r²SCAN+rVV10": 0.93, "optB88-vdW": 1.0, "RPBE": 0.8, "range": "0.23 eV, 24% of their mean size (0.10 eV without RPBE)"}, "reaction_energy_eV": {"rev-vdW-DF2": -0.34, "r²SCAN+rVV10": -0.65, "optB88-vdW": -0.5, "RPBE": -0.46, "range": "0.31 eV, 64% of their mean size (0.31 eV without RPBE)", "signs": "agree"}, "rates": {"about": "By transition-state theory, at kT/h over the highest in free energy of the top and the two sides, with no tunnelling, diffusion or count of equivalent paths. Where two fragments meet, a constant is per site, and is to be multiplied by both coverages. The adsorbate's atoms vibrate harmonically on a rigid slab, with imaginary modes and those under 50 cm⁻¹ raised to that, which understates the entropy of what is loosely bound.", "°C": [200, 300, 400], "forward": {"rev-vdW-DF2_zero_point_change_to_the_top_eV": -0.16, "rev-vdW-DF2_prefactor_over_the_top_at_300_°C_per_s": "1.5e+13", "log10_rate_constant_per_s": {"rev-vdW-DF2": [3.9, 5.6, 6.8], "r²SCAN+rVV10": [5.0, 6.5, 7.5], "optB88-vdW": [4.2, 5.8, 7.0], "RPBE": [6.3, 7.5, 8.4], "range": [2.4, 1.9, 1.6], "range_without_RPBE": [1.1, 0.9, 0.7]}}, "backward": {"rev-vdW-DF2_zero_point_change_to_the_top_eV": 0.01, "rev-vdW-DF2_prefactor_over_the_top_at_300_°C_per_s": "2.7e+13", "log10_rate_constant_per_s": {"rev-vdW-DF2": [-1.3, 1.3, 3.1], "r²SCAN+rVV10": [-3.6, -0.6, 1.5], "optB88-vdW": [-2.6, 0.2, 2.2], "RPBE": [-0.1, 2.3, 3.9], "range": [3.5, 2.9, 2.4], "range_without_RPBE": [2.3, 1.9, 1.6]}}}, "in_rev-vdW-DF2": {"apart": {"Hf(NH2)F3*": "Hf to 4 Hf and 1 N; F to 1 Hf (×3); N to 1 Hf", "Hf(NH)F3*": "Hf to 4 Hf and 1 N; F to 1 Hf (×3); N to 1 Hf", "H*": "H to 1 Hf"}, "along_the_path": {"before": {"eV_against_the_top_on_the_structures_mesh": -0.88, "parting_N5–H7_Å": 1.02, "bonded": "Hf to 4 Hf and 1 N; F to 1 Hf (×2); N to 1 Hf"}, "top": {"eV_against_the_top_on_the_structures_mesh": 0.0, "parting_N5–H7_Å": 1.36, "bonded": "Hf to 4 Hf and 1 N; F to 1 Hf (×2); N to 1 Hf"}, "after": {"eV_against_the_top_on_the_structures_mesh": -1.99, "parting_N5–H7_Å": 2.93, "bonded": "Hf to 4 Hf and 1 N; F to 1 Hf (×2); N to 1 Hf; H to 1 Hf"}}, "at_the_top": {"bonds_to_the_slab_Å": {"Hf1–N(s)": [2.36], "Hf1–Hf(s)": [3.23, 3.35, 3.36, 3.44], "F3–Hf(s)": [2.13], "F4–Hf(s)": [2.14], "N5–Hf(s)": [2.22]}, "own_bonds_Å": {"Hf1–F2": 1.92, "Hf1–F3": 2.15, "Hf1–F4": 2.15, "Hf1–N5": 2.05, "N5–H6": 1.02, "Hf1–H7": 2.0}, "bader_charge_e": -1.11, "bader_charges_e": {"Hf1": 2.2, "F2": -0.71, "F3": -0.78, "F4": -0.78, "N5": -1.33, "H6": 0.37, "H7": -0.09}, "work_function_eV": {"clean": 2.87, "with_it": 3.96}, "d_band_centre_of_the_bonded_atoms_when_clean_eV": 1.44, "largest_move_of_a_slab_atom_Å": 0.17, "wavenumbers_cm-1": "1349i 59 82 93 114 120 138 186 218 332 351 356 369 429 552 601 607 671 1030 1498 3421", "structure_Å": "Hf1 0.00 0.00 2.38; F2 -0.40 0.49 4.19; F3 1.12 1.80 2.08; F4 1.92 -0.91 2.08; N5 -1.10 -1.71 2.17; H6 -1.63 -2.25 2.86; H7 -1.84 -0.60 1.90; Hf(s) -1.97 0.95 0.00; Hf(s) -0.94 -2.20 0.01; Hf(s) 2.17 -1.12 -0.03; Hf(s) 1.15 2.00 -0.05; N(s) 0.12 -0.10 0.03"}}, "run_times": ["a search for a fragment's poses with the learned potential PET-MAD (87 atoms): 315 s on 16 vCPUs (Intel Xeon).", "a search for a step's saddles with the learned potential PET-MAD (87 atoms): 526 s on 16 vCPUs (AMD EPYC).", "rev-vdW-DF2 search for a saddle and its ends in our DFT code, with the learned potential PET-MAD choosing the steps, 2 runs (87 atoms): 615 to 1,361 s each on 16 vCPUs (AMD EPYC, Intel Xeon).", "rev-vdW-DF2 relaxation of a slab in our DFT code (80 atoms): 41 s on 16 vCPUs (AMD EPYC).", "rev-vdW-DF2 single point on a slab in our DFT code, with a search for lower electronic states, 3 runs (80 to 87 atoms): 50 to 641 s each on 16 vCPUs (AMD EPYC, Intel Xeon).", "r²SCAN+rVV10 single point on a slab in our DFT code, with a search for lower electronic states, 2 runs (80 to 87 atoms): 185 to 492 s each on 16 vCPUs (AMD EPYC, Intel Xeon).", "optB88-vdW single point on a slab in our DFT code, with a search for lower electronic states, 2 runs (80 to 87 atoms): 68 to 71 s each on 16 vCPUs (AMD EPYC).", "RPBE single point on a slab in our DFT code, with a search for lower electronic states, 2 runs (80 to 87 atoms): 60 to 67 s each on 16 vCPUs (AMD EPYC).", "searches for saddles and their ends with a learned potential, and not DFT (87 atoms): 18 s on one shared H100.", "rev-vdW-DF2 force constants of an adsorbate by finite differences in our DFT code, 2 runs (87 atoms): 358 to 524 s each on 16 vCPUs (AMD EPYC)."]}